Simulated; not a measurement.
{"formula": "AgMnInTe3", "space_group": "Cm", "property": "band gap and magnetic moments under pressure", "method": {"name": "r²SCAN+rVV10, from cells of slightly less and more volume with the shape and atoms relaxed, at 0 K", "program": "dft", "known_error": "In our tests of r²SCAN on nine mostly stiff crystals without moments, the gap's dE/d ln V was on average 1.0 eV from the measured one and its dE/dP 7 meV per GPa, though a soft crystal's error per GPa can be many times that, and those tests say nothing of a magnet's slopes."}, "notes": ["The slopes leave out spin–orbit coupling, which can change them.", "The remaining notes are on the crystal's structure and ground state.", "Without a U, the gap in r²SCAN+rVV10 of a compound with moments on an open d shell can be several times too narrow.", "r²SCAN+rVV10 can choose the wrong magnetic order, or give one to a crystal that really has none."], "values": {"gap_slope_with_pressure_meV_per_GPa": 68.9, "gap_slope_with_log_volume_eV": -2.98, "least_direct_gap_slope_with_log_volume_eV": -3.0, "log_moment_slope_with_log_volume": 0.17, "hydrostatic_bulk_modulus_GPa": 43.3}, "structure": {"cell": {"a": 14.939, "b": 4.511, "c": 6.404, "beta": 115.21}, "sites": [["Ag", "2a", 0, 0, 0], ["Mn", "2a", 0.3362, 0, 0.3369], ["In", "2a", 0.6657, 0, 0.6827], ["Te", "2a", 0.17, 0, 0.4168], ["Te", "2a", 0.4946, 0, 0.7472], ["Te", "2a", 0.8357, 0, 0.1008]], "relaxed_in": "r²SCAN+rVV10", "starting_structure": "a calculated one, made by putting other elements into a structure from the Materials Project or the Crystallography Open Database and relaxing it with the learned potential PET-OMat"}, "ground_state": {"method": "r²SCAN+rVV10", "program": "dft", "energy_above_hull_meV_per_atom": 21, "band_gap_eV": 0.93, "band_gap_with_spin_orbit_eV": 0.86, "magnetic_order": "antiferromagnetic"}, "notes_on_the_results": {"notes": ["With 2% less and more volume (steps of 0.02 in ln V), and the shape and atoms relaxed, in the same magnetic order, the pressure changes by +0.90 and −0.83 GPa, which is a bulk modulus of 43.3 GPa. Each 1% of volume changes a by 0.34%, b by 0.34% and c by 0.33%, and the angles too.", "The r²SCAN+rVV10 gap changes by +60 meV when squeezed and by −59 meV when stretched, so dE/d ln V is −2.98 eV and dE/dP is 68.9 meV per GPa.", "The least direct gap changes by +61 meV when squeezed and by −59 meV when stretched, so its dE/d ln V is −3.00 eV and its dE/dP is 69.4 meV per GPa.", "The integral of the spin density's size, which is 0.81 μB per atom, changes by −0.35% when squeezed and by +0.33% when stretched, so d ln m/d ln V is 0.17."]}, "run_times": {"this_property": ["r²SCAN+rVV10 relaxation in a fixed cell, 9 runs (12 atoms, 100 k-points, spin-polarised): from 32 s (1 step) to 75 s (5 steps) on 16 vCPUs (AMD EPYC), summing to 8.9 min.", "r²SCAN+rVV10 single point with band energies, 3 runs (12 atoms, 100 k-points, bands at 77 k-points, spin-polarised): 46 to 51 s each on 16 vCPUs (AMD EPYC), summing to 2.5 min.", "Together these used 3.0 vCPU-hours."]}}